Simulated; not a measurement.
{"formula": "BaCaAu4Sn2", "space_group": "R-3m", "property": "Bader charges", "method": {"name": "r²SCAN, with Bader's analysis of the density", "program": "our DFT code", "known_error": "In our tests on over 100 crystals, our DFT code's and VASP's mean charges of an element differed by 0.01 e in the median, and by about 0.3 e at most, in perchlorates, where our DFT code's match a calculation with all the electrons."}, "notes": ["Sites are numbered by element in the order of the structure's list, and are given only where an element's atoms differ by 0.05 e or more.", "A Bader charge is not an oxidation state: in a salt it's usually smaller, and in an alloy it also counts how the atoms share the space.", "Our own script averages the atoms' charges, and gives any maximum of the density on a bond between two like atoms of a non-metal or metalloid to those atoms.", "Electrons between the atoms, as in an electride, count as an atom's unless the density has a maximum there.", "The values leave out spin–orbit coupling."], "caution": "The crystal's structure or ground state is in some doubt; see the notes after the results.", "values": {"mean_charges_e": {"Ba": 1.35, "Ca": 1.4, "Au": -0.86, "Sn": 0.34}, "charges_of_unlike_sites_e": {"Au1": -0.8, "Au2": -0.91}, "mean_basin_volumes_Å3": {"Ba": 26.6, "Ca": 12.0, "Au": 27.4, "Sn": 24.2}}, "structure": {"cell": {"a": 4.893, "c": 28.476}, "sites": [["Ba", "3a", 0, 0, 0], ["Ca", "3b", 0, 0, 0.5], ["Au", "6c", 0, 0, 0.1328], ["Au", "6c", 0, 0, 0.3985], ["Sn", "6c", 0, 0, 0.2399]], "relaxed_in": "r²SCAN", "starting_structure": "a calculated one from the Alexandria database"}, "ground_state": {"method": "r²SCAN", "program": "our DFT code", "energy_above_hull_meV_per_atom": 110, "magnetic_order": "none"}, "notes_on_the_results": {"notes": ["The remaining notes are on the crystal's structure and ground state.", "Started from a learned potential's guess instead, DFT relaxes the crystal into another form, with space group R-3m and 25.35 Å³ per atom, which is 7 meV per atom lower, and which the energy above the hull doesn't count."]}, "run_times": {"this_property": ["Our DFT code, r²SCAN single point with Bader charges (8 atoms, 500 k-points): 19 s on 4 vCPUs (AMD EPYC)."]}}